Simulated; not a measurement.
{"formula": "YAl3N4", "space_group": "Cm", "property": "a dopant's or impurity's charge states, levels and formation energy", "of": {"defect": "Sc on Al's site", "site": ["Al", "2a", 0.7508, 0, 0.414]}, "series": ["Guests on Al's site in YAl3N4 (Cm)", "Sc on Al's site in different crystals"], "results": {"r²SCAN": {"method": {"name": "r²SCAN supercell at one k-point, searched from several starting structures in PBEsol, corrected for its size, and set against HSE06's band edges, with the energies of the states that are stable or nearly so from a larger supercell of 144 atoms", "program": "VASP 6.6.1 for the supercells and the alignment of the band edges, and our DFT code for the host's permittivities, gap in HSE06 and competing phases, with our own scripts for the search, the relaxations and the size correction", "known_error": "As it's run here, against 16 measured levels of s and p elements on a site (12 in Si or Ge), this method was 0.09 eV off on average, or 7% of the gap (34% at worst), where guessing mid-gap is 31% off. That passed our mark. It gave no value for 2 more. The tests of the method as it's run here weren't blind: the calculation, and our rules for which values count, were refined after results on those cases had been seen, though nothing was fitted to them. Formation energies were checked only for 8 interstitial 3d metals in Si, and were 0.43 eV (16%) from measured ones on average, and mostly too low.", "formation_energies": "They are VASP's, all lowered by 0.08 eV, which is our DFT code's difference from it on single points at a charge of 0, each with its own elements. That is because VASP's PAW files here are lighter."}, "values": {"host_band_gap_in_HSE06_eV": 3.71, "stable_charges": [0], "further_charges_may_be_stable": true, "transition_levels": [], "formation_energy_with_fermi_level_at_valence_band_top_eV": {"0": 0.15, "-1": 4.38}, "formation_energy_with_fermi_level_in_mid_gap_eV": 0.15, "growth_for_these_energies": {"favours_the_defect": "most", "chemical_potentials_from_elements_at_0_K_eV": {"Sc": -3.33, "Al": -2.23}, "in_equilibrium_with": ["the phases into which the crystal would decompose, in its place", "solid AlN from the Materials Project", "solid ScN from the Materials Project"]}}, "bader_charges": {"method": "Bader's partition of r²SCAN's density in our DFT code, on VASP's structures and spins, in units of e. They are usually much smaller than formal charges.", "by_the_cell's_charge": {"+2": {"guest": 1.84, "atom_that_it_replaces": 2.48, "nearest_neighbours": [{"element": "N", "count": 5, "mean_charge": -1.97, "in_the_perfect_crystal": -2.37}]}, "0": {"guest": 1.89, "atom_that_it_replaces": 2.48, "nearest_neighbours": [{"element": "N", "count": 4, "mean_charge": -2.22, "in_the_perfect_crystal": -2.36}]}}}, "second_code": {"method": "Our DFT code repeated the stable states in r²SCAN as single points on VASP's structures and spins, with its own PAW files and its own energies of the elements. It then searched each for a lower electronic state, with the spin free and the atoms held. The structures, the band edges, any change in a larger supercell and any hydrogen-like estimate are taken from the first calculation, so those aren't checked. For a localised carrier only the closed shell at its structure was repeated, since its energy is taken from that.", "formation_energy_from_the_elements_in_mid_gap": {"VASP_eV": -0.88, "dft_eV": -0.96, "difference_as_percent": -8.9}, "search_by_charge": {"+2": "It found no state more than 0.05 eV lower.", "0": "It found no state more than 0.05 eV lower."}}}, "HSE06": {"method": {"name": "HSE06 supercell at one k-point, with the atoms relaxed from where r²SCAN left them after a search in PBEsol, and corrected for its size, with r²SCAN's changes of energy in a larger supercell of 144 atoms", "program": "Our DFT code, after the semilocal runs in VASP 6.6.1, with our own scripts for the search, the relaxations and the size correction", "known_error": "As it's run here, against 18 measured levels of s and p elements on a site (13 in Si or Ge), this method was 0.08 eV off on average, or 9% of the gap (36% at worst), and mostly too high, where guessing mid-gap is 32% off. That passed our mark. The tests of the method as it's run here weren't blind: the calculation, and our rules for which values count, were refined after results on those cases had been seen, though nothing was fitted to them."}, "values": {"host_band_gap_eV": 3.73, "stable_charges": null, "transition_levels": [{"charges": "+2/+1", "above_valence_band_eV": null, "below_conduction_band_eV": null}, {"charges": "+1/0", "above_valence_band_eV": null, "below_conduction_band_eV": null}]}}, "DD-RSH-CAM": {"method": {"name": "DD-RSH-CAM supercell at one k-point, with the atoms relaxed from where r²SCAN left them after a search in PBEsol, and corrected for its size, with r²SCAN's changes of energy in a larger supercell of 144 atoms", "program": "Our DFT code, after the semilocal runs in VASP 6.6.1, with our own scripts for the search, the relaxations and the size correction", "known_error": "As it's run here, against 16 measured levels of s and p elements on a site (13 in Si or Ge), this method was 0.10 eV off on average, or 10% of the gap (42% at worst), and mostly too high, where guessing mid-gap is 31% off. That passed our mark. It gave no value for 2 more. The tests of the method as it's run here weren't blind: the calculation, and our rules for which values count, were refined after results on those cases had been seen, though nothing was fitted to them."}, "values": {"host_band_gap_eV": 4.26, "stable_charges": null, "transition_levels": [{"charges": "+2/+1", "above_valence_band_eV": null, "below_conduction_band_eV": null}, {"charges": "+1/0", "above_valence_band_eV": null, "below_conduction_band_eV": null}]}}}, "agreement": "This defect has settled charges or levels only in r²SCAN, so no other functional confirms them.", "formation_energy_from_the_elements_in_mid_gap": {"about": "The guest comes from its element at 0 K, and any atom that it replaces returns to its own, so no compound limits their chemical potentials. The Fermi level is in the middle of HSE06's gap, and each method has its own lowest charge there. The elements have r²SCAN's structures and magnetic orders in each method, but for weak moments and moves worth under 0.05 eV, and any change that r²SCAN found in a larger supercell is added in each. Unless it's noted otherwise, the r²SCAN and rev-vdW-DF2 values are VASP's, shifted by our DFT code's difference from it on single points in r²SCAN. The HSE06 value comes from the same code and supercells as its levels, with no dispersion forces. The rev-vdW-DF2 value comes from single points in VASP on r²SCAN's structures and spins, at each charge within 0.5 eV of the lowest in r²SCAN. HSE06's and rev-vdW-DF2's formation energies haven't been checked against measurements. HSE06's value rests on elemental Sc, and a hybrid is poorly suited to a metal with partly filled d bands.", "r²SCAN": {"program": "VASP, shifted towards our DFT code", "charge": 0, "energy_eV": -0.96}, "HSE06": {"program": "our DFT code", "charge": 0, "energy_eV": -1.05, "by_charge_with_fermi_level_at_valence_band_top_eV": {"0": -1.05}}, "rev-vdW-DF2": {"program": "VASP, shifted towards our DFT code", "charge": 0, "energy_eV": -0.84}, "agreement": {"on_the_sign": "they agree", "spread_eV": 0.21, "spread_as_percent_of_the_mean_size": 22}}, "explaining_quantities": {"about": "These are for the first supercell, and the charges that came out stable, except those whose energy is only an estimate. Each functional relaxes from the last one's structure, and stops once it's predicted to gain under 8 meV more (16 in r²SCAN, after its first step), so distances may be a few hundredths of an Å off its own minimum, or still the last one's. One k-point can split bonds that should be equal, by as much as 6% for a soft centre in a narrow gap, and so a splitting of that size doesn't show a real distortion. A guest's move off its site may be false too. Orbitals are Kohn–Sham ones at the supercell's one k-point, which misses the band edges, and count from that functional's own valence-band top with no correction for the cell's charge, so they aren't transition levels. The nearest atoms needn't all be bonded.", "host_band_edges_on_r²SCAN's_structure_with_the_mean_potentials_aligned": {"r²SCAN": {"valence_band_top_eV": 0.0, "conduction_band_bottom_eV": 2.99}, "HSE06": {"valence_band_top_eV": -0.67, "conduction_band_bottom_eV": 3.04}}, "host_static_permittivity_in_r²SCAN_principal_values": [9.7, 9.8, 11.6], "r²SCAN": {"moments_and_shares": "within VASP's atomic spheres", "nearest_atoms_of_the_replaced_atom_Å": {"N": [1.86, 1.95, 2.0, 2.0]}, "by_charge": {"+2": {"is_settled": false, "nearest_atoms_Å": {"N": [2.07, 2.07, 2.09, 2.16, 2.38]}, "guest_off_its_site_Å": 0.63, "largest_move_of_a_host_atom_Å": 0.81, "the_cell's_moment_μB": 0, "highest_filled_orbital": {"eV": -0.14, "percent_on_the_guest": 1}, "lowest_empty_orbital": {"eV": 2.47, "percent_on_the_guest": 36}}, "+1": {"is_settled": false, "nearest_atoms_Å": {"N": [2.03, 2.13, 2.15, 2.17]}, "guest_off_its_site_Å": 0.17, "largest_move_of_a_host_atom_Å": 0.22, "percent_of_the_trapped_carrier_on_the_guest": 0}, "0": {"nearest_atoms_Å": {"N": [2.04, 2.13, 2.16, 2.16]}, "guest_off_its_site_Å": 0.14, "largest_move_of_a_host_atom_Å": 0.2, "the_cell's_moment_μB": 0, "highest_filled_orbital": {"eV": -0.09, "percent_on_the_guest": 0}, "lowest_empty_orbital": {"eV": 3.72, "percent_on_the_guest": 13}}}}, "HSE06": {"moments_and_shares": "Hirshfeld's and Voronoi's, in our DFT code", "nearest_atoms_of_the_replaced_atom_Å": {"N": [1.86, 1.95, 2.0, 2.0]}, "by_charge": {"+2": {"is_settled": false, "nearest_atoms_Å": {"N": [2.05, 2.06, 2.08, 2.15, 2.37]}, "guest_off_its_site_Å": 0.62, "largest_move_of_a_host_atom_Å": 0.79, "the_cell's_moment_μB": 0, "highest_filled_orbital": {"eV": -0.14, "percent_on_the_guest": 0}, "lowest_empty_orbital": {"eV": 3.4, "percent_on_the_guest": 23}}, "+1": {"is_settled": false, "nearest_atoms_Å": {"N": [2.02, 2.12, 2.14, 2.17]}, "guest_off_its_site_Å": 0.16, "largest_move_of_a_host_atom_Å": 0.22, "the_cell's_moment_μB": 1, "moment_on_the_guest_μB": 0.0, "highest_filled_orbital": {"eV": -0.04, "percent_on_the_guest": 0}, "lowest_empty_orbital": {"eV": 1.5, "percent_on_the_guest": 0}}, "0": {"is_settled": false, "nearest_atoms_Å": {"N": [2.02, 2.11, 2.14, 2.14]}, "guest_off_its_site_Å": 0.13, "largest_move_of_a_host_atom_Å": 0.18, "the_cell's_moment_μB": 0, "highest_filled_orbital": {"eV": -0.08, "percent_on_the_guest": 0}, "lowest_empty_orbital": {"eV": 4.51, "percent_on_the_guest": 3}}}}, "DD-RSH-CAM": {"moments_and_shares": "Hirshfeld's and Voronoi's, in our DFT code", "nearest_atoms_of_the_replaced_atom_Å": {"N": [1.86, 1.95, 2.0, 2.0]}, "by_charge": {"+2": {"is_settled": false, "nearest_atoms_Å": {"N": [2.05, 2.05, 2.08, 2.14, 2.38]}, "guest_off_its_site_Å": 0.62, "largest_move_of_a_host_atom_Å": 0.79, "the_cell's_moment_μB": 0, "highest_filled_orbital": {"eV": -0.14, "percent_on_the_guest": 0}, "lowest_empty_orbital": {"eV": 4.14, "percent_on_the_guest": 19}}, "+1": {"is_settled": false, "nearest_atoms_Å": {"N": [2.02, 2.12, 2.14, 2.17]}, "guest_off_its_site_Å": 0.16, "largest_move_of_a_host_atom_Å": 0.21, "the_cell's_moment_μB": 1, "moment_on_the_guest_μB": 0.0, "highest_filled_orbital": {"eV": -0.03, "percent_on_the_guest": 0}, "lowest_empty_orbital": {"eV": 2.43, "percent_on_the_guest": 0}}, "0": {"is_settled": false, "nearest_atoms_Å": {"N": [2.03, 2.11, 2.14, 2.14]}, "guest_off_its_site_Å": 0.13, "largest_move_of_a_host_atom_Å": 0.18, "the_cell's_moment_μB": 0, "highest_filled_orbital": {"eV": -0.09, "percent_on_the_guest": 0}, "lowest_empty_orbital": {"eV": 5.13, "percent_on_the_guest": 2}}}}}, "structure": {"host": {"relaxed_in": "r²SCAN", "relaxed_by": "our DFT code", "cell": {"a": 11.845, "b": 3.271, "c": 5.736, "beta": 118.34}, "sites": [["Y", "2a", 0, 0, 0], ["Al", "2a", 0.2359, 0, 0.8852], ["Al", "2a", 0.4979, 0, 0.4855], ["Al", "2a", 0.7508, 0, 0.414], ["N", "2a", 0.053, 0, 0.6809], ["N", "2a", 0.3036, 0, 0.2896], ["N", "2a", 0.5731, 0, 0.2669], ["N", "2a", 0.7878, 0, 0.784]], "starting_structure": "an ordered model of a disordered alloy, made by putting other elements into a structure from the Materials Project or the Crystallography Open Database and relaxing it with the learned potential PET-OMat"}, "defect_in_r²SCAN": {"supercell_vectors_Å": [[0.0, -9.812, 0.0], [9.133, 0.0, 5.029], [-8.634, -4.906, 5.067]], "the_16_nearest_atoms_from_the_guest_by_charge_Å": {"+2, not settled": [["N", 0.52, 1.86, -0.75], ["N", 0.52, -1.86, -0.75], ["N", -2.09, 0.0, 0.03], ["N", -1.57, 0.0, 1.49], ["N", 1.97, 0.0, 1.34], ["Al", 2.2, -1.73, 0.4], ["Al", 2.2, 1.73, 0.4], ["Y", 0.33, 0.0, 3.01], ["Al", 0.63, 1.68, -2.73], ["Al", 0.63, -1.68, -2.73], ["Al", -0.6, -3.32, -0.04], ["Al", -0.59, 3.32, -0.04], ["Y", -2.47, -1.5, -1.85], ["Y", -2.48, 1.51, -1.85], ["N", 1.5, 0.0, -3.16], ["Al", -2.22, -1.78, 2.35]], "+1, not settled": [["N", -1.87, -0.01, -0.79], ["N", -0.74, -0.02, 2.0], ["N", 0.91, -1.78, -0.78], ["N", 0.94, 1.79, -0.81], ["N", 2.59, 0.0, 1.25], ["Al", 2.59, -1.68, 0.27], ["Al", 2.62, 1.67, 0.28], ["Y", 1.22, -0.03, 3.01], ["Al", -0.13, -3.29, -0.08], ["Al", -1.61, 1.64, 2.37], ["Al", -0.13, 3.3, -0.11], ["Al", -1.64, -1.65, 2.38], ["Al", -3.34, 0.0, 0.33], ["Y", -2.01, -1.63, -2.16], ["Al", 1.07, 1.6, -2.77], ["Y", -2.06, 1.62, -2.15]], "0": [["N", -1.87, 0.0, -0.8], ["N", -0.74, 0.0, 1.99], ["N", 0.93, 1.79, -0.76], ["N", 0.93, -1.79, -0.76], ["N", 2.65, 0.0, 1.24], ["Al", 2.63, 1.68, 0.28], ["Al", 2.63, -1.68, 0.28], ["Y", 1.25, -0.01, 2.97], ["Al", -0.12, 3.3, -0.08], ["Al", -0.12, -3.3, -0.08], ["Al", -1.6, 1.64, 2.38], ["Al", -1.6, -1.65, 2.38], ["Al", -3.34, 0.0, 0.33], ["Y", -2.0, 1.64, -2.15], ["Y", -2.0, -1.64, -2.15], ["Al", 1.14, 1.66, -2.75]]}}}, "notes": {"on all the methods": ["Charges from +2 to −2 were calculated, in a supercell of 72 atoms whose images lie 9.8 Å apart. There, at one mean-value k-point, away from Γ, VASP relaxed 98 defect structures with PBEsol, and then, with r²SCAN, the best at each charge that the defect held. A relaxation stops, often at its first step in the second functional, once it is predicted to gain under 4 meV more in the first or 8 meV in the second (16 after its first step), and that gain is counted. One that runs out of steps may have up to 50 meV left. The size correction (after Kumagai and Oba) uses a static permittivity of 9.7 to 11.6 by axis. Of the structures in PBEsol, 16 began from random distortions on the reported site, at charges of +2 and 0, and twelve of these came to no usable end. Where PBEsol left other forms near the best there, the lowest few were relaxed in r²SCAN too. Last, four in PBEsol began from the best structure of a nearby charge. That stage found no clearly lower state that is counted. Each of three sites of Al had its own search through the charges. The numbers here are for the site Al3, on which the defect costs least in r²SCAN, to within 0.1 eV, in mid-gap.", "The levels on the other sites are only for information, and are from r²SCAN's energies in the first supercell, counted from HSE06's valence-band top. On Al1 it costs 0.05 eV more in mid-gap, and has (+1/0) at 0.05 eV. On Al2 it costs 0.28 eV more in mid-gap, and has (+1/0) at 0.15 eV.", "An electron that might trap itself beside it wasn't sought.", "This Sc has no valence electron left to give once the defect's charge is 0, so at +2 the further holes are on the host's atoms.", "Only the nearest neighbours are listed, so longer bonds may be left out.", "An element's sites are numbered in the order in which the structure lists them.", "Every value leaves out spin–orbit coupling, which in r²SCAN hardly changes the host's gap.", "The host was relaxed with its symmetry kept. On a coarser k-mesh that both codes took, VASP's gap with the supercell's PAW files differs from our DFT code's in HSE06 by −0.021 eV (−0.6%), and in DD-RSH-CAM by −0.032 eV (−0.8%).", "DD-RSH-CAM's share of exact exchange comes from the electronic permittivity in r²SCAN, and wasn't made self-consistent. Fitted to the screening in the random-phase approximation on r²SCAN's bands, its inverse range is 1.39 Å⁻¹.", "The search can still miss a lower structure. In 91 settled defects of a random sample, twelve further random starting structures at each charge that they held lowered the least energy at some Fermi level by over 0.1 eV in 11, in r²SCAN's first supercell. The median of those falls was 0.4 eV (17% of the gap), and the largest 1.9 eV. Counting unstable charges too, 27 of 424 states fell by over 0.1 eV. This record's values include no such further random structures.", "To scale any error here, 0.1 eV is 2.7% of this crystal's gap in HSE06. The tests and other runs of ours that the methods' notes cite mostly used earlier builds of the programs."], "on r²SCAN": ["Aligned by the mean electrostatic potential, HSE06's valence-band top lies 0.67 eV below r²SCAN's, and its conduction-band bottom 0.05 eV above r²SCAN's, whose gap is 2.99 eV with the supercell's settings. Unless it is said below, a deep level stays put while those edges move, so its depth changes by that edge's shift.", "With r²SCAN, VASP also relaxed the states that are stable or nearly so in a larger supercell, of 144 atoms whose images lie 12.4 Å apart, and corrected them likewise. That changed their energies by −0.12 eV at +2, +0.03 eV at +1 with the hole trapped and −0.03 eV at 0. The results include those changes, while the structures and the relaxation that follows a capture are the first cell's. Any other charge takes the change of the nearest one that was repeated without a trapped carrier. Counting from the valence-band top, the first cell alone gave (+2/+1) unsettled at 0.01 eV; (+1/0) at 0.33 eV. Not all of that is settled. A still larger cell might move (+2/+1) by up to as much again, either way.", "At a charge of 0, it has 4 N at 2.04 to 2.16 Å, where Al had 4 N at 1.86 to 2.00 Å. At a charge of +2, it has 5 N at 2.07 to 2.38 Å, where Al had 4 N at 1.86 to 2.00 Å, and lies 0.6 Å off the site, and one N atom has moved 0.8 Å off its site, and two N have formed a bond of 1.55 Å. At a charge of +1 the defect has the localised hole. It is shared by two N, which close from 2.82 to 2.50 Å and hold 35% and 23% of its orbital.", "These energies put the crystal 276 meV per atom above its competing phases of other formulas, so it is taken as level with them, which narrows the chemical potentials' range or fixes them.", "The following capture's numbers are only for information, and aren't settled, since the energy of one of its two charges isn't. At a charge of +1 the defect can capture an electron from the conduction-band bottom, which frees 3.44 eV. The atoms then move, by 2.1 amu^½ Å in mass-weighted distance, and give 0.82 eV to phonons, so the emission peaks at 2.62 eV. Of that relaxation, 0.19 eV is the correction for the cell's size, mostly for the ions' polarisation beyond it. The motion and its forces are only those within the cell. By the forces that set off that motion, the phonons' mean energy is 67 meV, and so the Huang–Rhys factor is 12. That makes the band 0.55 eV wide at half its height in the cold, and 0.59 eV at 300 K. The two states' parabolas cross 2.1 eV up, which is the classical barrier to capture without light. Any error in HSE06's gap passes into these energies.", "Where Sc has a partly filled d or f shell, its levels are less sure, since r²SCAN misplaces such a shell.", "A hole traps itself beside it by 0.27 eV, and in the perfect crystal by perhaps 0.18 eV, so the defect hardly binds it, and the energy and levels at a charge of +1 aren't counted. Whether a charge more positive than 0 is stable isn't known, since that turns on an energy that this method can't give.", "These numbers aren't settled, and are only for information. With the Fermi level at the valence-band top, the formation energy came out at −0.29 eV at a charge of +2 and −0.12 eV at +1. A localised carrier's energy is from an orbital of the distorted cell without it, and moves with its band edge from r²SCAN to HSE06. Counted from the valence-band top, the runs put the level (+2/+1) at 0.17 eV and the level (+1/0) at 0.27 eV.", "With the Fermi level at the valence-band top, the formation energy is 8.94 eV at a charge of −2. By these runs that charge is never stable, and in a larger cell the defect may not keep it.", "N₂ is taken as no richer than at 1000 K and 1 bar, and all else is at 0 K. No growth is in equilibrium with so unstable a crystal. ", "In GaN, two holes that spread as far over their neighbours as this one still came out about 0.2 eV too deep, or 6% of its gap, in the larger supercell. HSE06 often makes so wide a gap too narrow, by a few tenths of an eV or, in the widest, by over 2 eV, so levels may lie further from one edge or both than is given, and one just inside the true gap may be missed. The edges' error also passes into the formation energies of charged states, and of those with a shallow or localised carrier.", "The chemical potentials rest on energies at 0 K in r²SCAN, by our DFT code, of the elements, the host and any competing phases, each relaxed within its symmetry and searched for lower magnetic states in small cells. Those phases were picked from lists of known and predicted crystals by earlier calculations and learned potentials' estimates, so one may have been missed. Unmeasured cells that seem to be only the host with a little of the guest weren't counted.", "The formation energy depends only on the difference between the two chemical potentials, and other pairs may give the same."], "on HSE06": ["Our DFT code then relaxed the perfect cell and six of the defect's structures in HSE06, on the same lattice. The perfect cell's atoms moved by up to 0.01 Å, which gained 0.02 eV, and the defect's structures were given the same moves beforehand. The valence-band top and the gap of 3.73 eV are HSE06's by our DFT code for the crystal's own cell, whose atoms were relaxed likewise, but on a k-mesh and with its symmetry kept. That widened the gap by 0.02 eV.", "The study in r²SCAN has these doubts. A hole traps itself beside it by 0.27 eV, and in the perfect crystal by perhaps 0.18 eV, so the defect hardly binds it, and the energy and levels at a charge of +1 aren't counted. Whether a charge more positive than 0 is stable isn't known, since that turns on an energy that this method can't give. The hybrid started only from its structures, so a level beside a charge of +1 isn't settled here either.", "At each structure's end our DFT code searched for a lower electronic state, with the net spin free. The atoms were held in that search, so it can miss a state that is lower only once they have moved. For the states that count it found none more than 0.03 eV lower.", "With r²SCAN, VASP also relaxed the states that are stable or nearly so in a larger supercell, of 144 atoms whose images lie 12.4 Å apart, and corrected them likewise. That changed their energies by −0.12 eV at +2, +0.03 eV at +1 and −0.03 eV at 0. HSE06 wasn't run in that cell, and its energies at those charges are given the same changes. A still larger cell might move a level by up to as much again, either way. Any other charge takes the change of the nearest one that was repeated without a trapped carrier. Where its own hole is spread and not trapped, that state takes the change of the one without it.", "As the Fermi level rises through the gap, the defect's charge seems to go from +2 to +1, then 0. (+2/+1) isn't settled, and came out 0.16 eV above the valence-band top and 3.57 eV below the conduction-band bottom. (+1/0) isn't settled, and came out 0.23 eV above the valence-band top and 3.50 eV below the conduction-band bottom. No negative state was found to be stable in the gap.", "Counting from the valence-band top, the study from r²SCAN's energies, in HSE06's gap of 3.71 eV on r²SCAN's structure, has (+2/+1) at 0.17 eV; (+1/0) at 0.27 eV. That study's energy at a charge of +1 isn't plain r²SCAN's, whose self-interaction tends to spread a carrier. The trapped hole's energy is taken from its orbital, as calculated in the same structure without that carrier. Not all of that study's levels are settled.", "At a charge of 0, it has 4 N at 2.02 to 2.14 Å, where Al had 4 N at 1.86 to 2.00 Å. At a charge of +1, with one unpaired electron and 75% of the atoms' spin on two N, it has 4 N at 2.02 to 2.17 Å, where Al had 4 N at 1.86 to 2.00 Å. At a charge of +2, it has 5 N at 2.05 to 2.37 Å, where Al had 4 N at 1.86 to 2.00 Å, and lies 0.6 Å off the site, and one N atom has moved 0.8 Å off its site, and two N have formed a bond of 1.56 Å.", "The defect's own relaxation in HSE06 gained 0.02 eV at +2, 0.02 eV at +1, 0.02 eV at 0, 0.01 eV at −1 and 0.02 eV at −2.", "The following capture's numbers are only for information, and aren't settled, since its level isn't. At a charge of +1 the defect can capture an electron from the conduction-band bottom, which frees 3.50 eV. The atoms then move, by 2.3 amu^½ Å in mass-weighted distance, and give 0.93 eV to phonons, so the emission peaks at 2.57 eV. Of that relaxation, 0.10 eV is the correction for the cell's size, mostly for the ions' polarisation beyond it. The motion and its forces are only those within the cell. By the forces that set off that motion, the phonons' mean energy is 68 meV, and so the Huang–Rhys factor is 14. That makes the band 0.59 eV wide at half its height in the cold, and 0.63 eV at 300 K. The two states' parabolas cross 1.8 eV up, which is the classical barrier to capture without light. Any error in HSE06's gap passes into these energies.", "Where Sc has a partly filled d or f shell, its levels are less sure, since its starting structures and spins come from semilocal functionals, and a hybrid too can misplace such a shell. That near the valence-band top, and at so high a charge, (+2/+1) may not lie in the gap at all, given the error of the correction for the cell's size.", "HSE06 often makes so wide a gap too narrow, by a few tenths of an eV or, in the widest, by over 2 eV, so levels may lie further from one edge or both than is given, and one just inside the true gap may be missed.", "The search can miss holes that are trapped on separate anions, and the hybrid was given a further start for them only where its notes say so, on one choice of atoms. So a state with several holes may lie lower than any here, by some tenths of an eV or more, which would move or add levels on the valence band's side."], "on DD-RSH-CAM": ["Our DFT code then relaxed the perfect cell and six of the defect's structures in DD-RSH-CAM, on the same lattice. The perfect cell's atoms moved by up to 0.01 Å, which gained 0.03 eV, and the defect's structures were given the same moves beforehand. The valence-band top and the gap of 4.26 eV are DD-RSH-CAM's by our DFT code for the crystal's own cell, whose atoms were relaxed likewise, but on a k-mesh and with its symmetry kept. That widened the gap by 0.04 eV. DD-RSH-CAM's share of exact exchange falls from 100% at short range to 20% at long range, which is the inverse of the crystal's electronic permittivity, and is half way between at 0.3 Å.", "The study in r²SCAN has these doubts. A hole traps itself beside it by 0.27 eV, and in the perfect crystal by perhaps 0.18 eV, so the defect hardly binds it, and the energy and levels at a charge of +1 aren't counted. Whether a charge more positive than 0 is stable isn't known, since that turns on an energy that this method can't give. The hybrid started only from its structures, so a level beside a charge of +1 isn't settled here either.", "At each structure's end our DFT code searched for a lower electronic state, with the net spin free. The atoms were held in that search, so it can miss a state that is lower only once they have moved. For the states that count it found none more than 0.03 eV lower.", "With r²SCAN, VASP also relaxed the states that are stable or nearly so in a larger supercell, of 144 atoms whose images lie 12.4 Å apart, and corrected them likewise. That changed their energies by −0.12 eV at +2, +0.03 eV at +1 and −0.03 eV at 0. DD-RSH-CAM wasn't run in that cell, and its energies at those charges are given the same changes. A still larger cell might move a level by up to as much again, either way. Any other charge takes the change of the nearest one that was repeated without a trapped carrier. Where its own hole is spread and not trapped, that state takes the change of the one without it.", "As the Fermi level rises through the gap, the defect's charge seems to go from +2 to +1, then 0. (+2/+1) isn't settled, and came out 0.44 eV above the valence-band top and 3.82 eV below the conduction-band bottom. (+1/0) isn't settled, and came out 0.70 eV above the valence-band top and 3.55 eV below the conduction-band bottom. No negative state was found to be stable in the gap (though the crossing (0/−1) lies only 0.47 eV inside the conduction band).", "Counting from the valence-band top, the study from r²SCAN's energies, in HSE06's gap of 3.7 eV, has (+2/+1) at 0.17 eV; (+1/0) at 0.27 eV. That puts (+2/+1) 3.54 eV and (+1/0) 3.44 eV below HSE06's conduction-band bottom. That study's energy at a charge of +1 isn't plain r²SCAN's, whose self-interaction tends to spread a carrier. The trapped hole's energy is taken from its orbital, as calculated in the same structure without that carrier. Not all of that study's levels are settled.", "At a charge of 0, it has 4 N at 2.03 to 2.14 Å, where Al had 4 N at 1.86 to 2.00 Å. At a charge of +1, with one unpaired electron and 79% of the atoms' spin on two N, it has 4 N at 2.02 to 2.17 Å, where Al had 4 N at 1.86 to 2.00 Å. At a charge of +2, it has 5 N at 2.05 to 2.38 Å, where Al had 4 N at 1.86 to 2.00 Å, and lies 0.6 Å off the site, and one N atom has moved 0.8 Å off its site, and two N have formed a bond of 1.56 Å.", "The defect's own relaxation in DD-RSH-CAM gained 0.03 eV at +2, 0.02 eV at +1, 0.02 eV at 0, 0.02 eV at −1 and 0.03 eV at −2.", "The following capture's numbers are only for information, and aren't settled, since its level isn't. At a charge of +1 the defect can capture an electron from the conduction-band bottom, which frees 3.55 eV. The atoms then move, by 2.2 amu^½ Å in mass-weighted distance, and give 0.95 eV to phonons, so the emission peaks at 2.60 eV. Of that relaxation, 0.10 eV is the correction for the cell's size, mostly for the ions' polarisation beyond it. The motion and its forces are only those within the cell. By the forces that set off that motion, the phonons' mean energy is 68 meV, and so the Huang–Rhys factor is 14. That makes the band 0.60 eV wide at half its height in the cold, and 0.65 eV at 300 K. The two states' parabolas cross 1.8 eV up, which is the classical barrier to capture without light. Any error in DD-RSH-CAM's gap passes into these energies.", "Where Sc has a partly filled d or f shell, its levels are less sure, since its starting structures and spins come from semilocal functionals, and a hybrid too can misplace such a shell.", "The search can miss holes that are trapped on separate anions, and the hybrid was given a further start for them only where its notes say so, on one choice of atoms. So a state with several holes may lie lower than any here, by some tenths of an eV or more, which would move or add levels on the valence band's side."]}, "run_times": ["HSE06 single point, with a search for lower states, in our DFT code, 2 runs (72 atoms): 175 to 179 s each on 8 vCPUs (AMD EPYC, Intel Xeon).", "HSE06 relaxation, with a search for lower states, in our DFT code, 7 runs (72 atoms): 117 to 1,304 s each on 8 vCPUs (AMD EPYC, Intel Xeon).", "HSE06 band edges of the host in our DFT code (8 atoms): 15 s on 16 vCPUs (AMD EPYC).", "HSE06 relaxation of the host's own cell in our DFT code (8 atoms): 34 s on 8 vCPUs (AMD EPYC).", "HSE06 band edges of the host in our DFT code (8 atoms): 35 s on 8 vCPUs (Intel Xeon).", "DD-RSH-CAM single point, with a search for lower states, in our DFT code, 2 runs (72 atoms): 254 to 261 s each on 8 vCPUs (AMD EPYC, Intel Xeon).", "DD-RSH-CAM relaxation, with a search for lower states, in our DFT code, 7 runs (72 atoms): 179 to 1,453 s each on 8 vCPUs (AMD EPYC, Intel Xeon).", "DD-RSH-CAM band edges of the host in our DFT code (8 atoms): 25 s on 16 vCPUs (AMD EPYC).", "DD-RSH-CAM relaxation of the host's own cell in our DFT code (8 atoms): 42 s on 8 vCPUs (AMD EPYC).", "DD-RSH-CAM band edges of the host in our DFT code (8 atoms): 39 s on 8 vCPUs (AMD EPYC).", "HSE06 single point of a reference in our DFT code, 2 runs (1 to 2 atoms): 12 to 32 s each on 8 vCPUs (AMD EPYC).", "r²SCAN single point, with a search for lower states, in our DFT code, 4 runs (72 atoms): 29 to 125 s each on 8 vCPUs (AMD EPYC, Intel Xeon).", "r²SCAN single point of a reference in our DFT code, 2 runs (1 to 2 atoms): 3 to 8 s each on 8 vCPUs (AMD EPYC)."]}